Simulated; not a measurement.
{"formula": "MgNi3C", "space_group": "Pm-3m", "property": "relaxed structure and formation energy", "method": {"name": "r²SCAN", "program": "dft", "known_error": "On magnetic metals in our tests, it missed measured formation enthalpies by 0.08 eV per atom and volumes by 2% on average."}, "notes": ["A learned potential took the relaxation's first steps, and DFT finished it. No distortion of lower symmetry was looked for, except any that an order of spins or orbitals brings, so the crystal may be unstable against one.", "The hull is built from a list of measured and predicted phases of these elements, in the same method. Most of those were relaxed by a learned potential and then loosely by DFT, which in a few left the potential's cell as it was.", "In our tests the cohesive energies of 22 transition metals missed by 0.4 eV per atom on average, and a compound carries its elements' errors in proportion.", "The states at the Fermi level are averaged over about 0.1 eV.", "Our list of phases has no other structure of this formula, so none was compared."], "caution": "Some of these results are doubtful; see the notes after them.", "values": {"formation_energy_eV_per_atom": -0.109, "energy_above_hull_meV_per_atom": 53, "cohesive_energy_eV_per_atom": 4.77, "band_gap_eV": 0.0, "states_at_fermi_level_per_eV_per_atom": 0.96, "unenhanced_sommerfeld_coefficient_mJ_per_K2_per_mol_of_atoms": 2.27, "density_g_per_cm3": 6.51, "volume_Å3_per_atom": 10.83, "magnetic_order": "ferromagnetic", "kind_of_order_is_decided_in_this_method": false, "net_moment_μB_per_formula_unit": 0.54, "dimensions_of_bonding": 3, "is_polar": false, "nearest_neighbours_Å": {"Ni–C": 1.89, "Mg–Ni": 2.68}, "neighbours": {"Mg": "12 Ni at 2.68 Å [cuboctahedron]", "Ni": "2 C at 1.89 Å (180° apart), 4 Mg at 2.68 Å and 8 Ni at 2.68 Å", "C": "6 Ni at 1.89 Å [CNi₆ octahedron]"}, "shortest_distances_of_other_pairs_Å": {"Mg–Mg": 3.78}, "lowest_mixture_of_other_formulas": [{"formula": "Mg2Ni6C", "space_group": "Fm-3m", "share_of_atoms": 0.9, "formation_energy_eV_per_atom": -0.18, "structure_is_from": "Alexandria"}, {"formula": "C", "share_of_atoms": 0.1}], "energy_above_that_mixture_meV_per_atom": 53}, "measured": ["Measurements find no magnetic order (quoted by Mizoguchi et al., arXiv:1103.0597, 2011).", "The measured Debye temperature is 287 K, from the low-temperature heat capacity, on a polycrystal (Lin and Yang, arXiv:cond-mat/0308198, 2003).", "The measured superconducting critical temperature is 7.63 K, by heat capacity, on a polycrystal (Mao et al., arXiv:cond-mat/0105280, 2001).", "The measured Sommerfeld coefficient is 31.4 mJ/K² per mole of formula units, below 30 K, from the normal-state heat capacity, on a polycrystal (Wälte et al., arXiv:cond-mat/0402421, 2004).", "Measured: Sommerfeld coefficient 6.28 mJ/(K² mol of atoms) (below 30 K, from the normal-state heat capacity, on a polycrystal).", "Measured: Sommerfeld coefficient 6.018 mJ/(K²·mol of atoms) (cubic anti-perovskite)."], "structure": {"cell": {"a": 3.784}, "sites": [["Mg", "1a", 0, 0, 0], ["Ni", "3c", 0, 0.5, 0.5], ["C", "1b", 0.5, 0.5, 0.5]], "relaxed_in": "r²SCAN", "before_relaxation": {"source": "a calculated one from the Materials Project", "space_group": "Pm-3m", "cell": {"a": 3.784}, "sites": [["Mg", "1a", 0, 0, 0], ["Ni", "3c", 0, 0.5, 0.5], ["C", "1b", 0.5, 0.5, 0.5]]}}, "notes_on_the_results": {"notes": ["The formation energy is relative to hcp Mg, ferromagnetic fcc Ni and graphite.", "The relaxed crystal is itself among the listed phases, one from the Materials Project, and the Materials Project or the COD lists a sample in its space group.", "The magnetic order is undecided, since the lowest states are too close to rank with confidence. DFT often gives a metal weak moments that the real one lacks, so this one's may not be real."]}, "run_times": {"relaxation_and_ground_state": ["r²SCAN single point, 10 runs: from 2 s (5 atoms, 864 k-points, light settings) to 55 s (10 atoms, 432 k-points, spin-polarised, light settings) on 4 vCPUs (AMD EPYC), summing to 4.0 min.", "r²SCAN relaxation (5 atoms, 686 k-points, spin-polarised, 4 steps): 19 s on 4 vCPUs (AMD EPYC).", "r²SCAN single point with band energies (5 atoms, 1,458 k-points, bands at 140 k-points, spin-polarised): 17 s on 4 vCPUs (AMD EPYC).", "Together these used 18 vCPU-minutes."]}}